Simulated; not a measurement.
{"formula": "Ir3Si4", "space_group": "Pnma", "property": "surface energy and work function", "of": {"face": "(1 0 0)", "terminations": ["Si, with Si at 1.00 Å and 2 Ir at 1.59 Å beneath it as cut", "Si, with Ir at 0.34 Å beneath it as cut"]}, "method": {"name": "r²SCAN on a slab", "program": "dft", "known_error": "In our r²SCAN tests, work functions were 0.2 eV too low on average and up to 0.7 (37 faces of 16 crystals), and five elements' mean surface energies within 21% of measurement; compounds' are untested."}, "notes": ["The surface stress is rough: in our test on one face of a metal, it went from 0.8 to 1.9 N/m with the mesh and the thickness.", "The cut breaks 23.3 Ir–Si (2.40 to 2.69 Å), 9.3 Si–Si (2.61 Å) and 4.7 Ir–Ir (2.96 Å) bonds per nm², for the two new faces together.", "The slab's two sides differ, so its energy and stress are their means, and any pair of numbers is in the order of the terminations.", "The slab is bare and stoichiometric. A learned potential (PET-OMat) chose its cut and starting positions, from which r²SCAN relaxed it, with its middle held. A reconstruction may have been missed, and no other thickness was tried.", "The values leave out spin–orbit coupling."], "values": {"mean_surface_energy_J_per_m2": 1.95, "work_function_eV": [4.47, 4.69], "mean_tensile_surface_stress_averaged_over_directions_N_per_m": 0.3, "outer_atoms_move_out_from_slab_middle_A": [{"Si": -0.15}, {"Si": -0.12}]}, "structure": {"cell": {"a": 18.9, "b": 3.7, "c": 5.809}, "sites": [["Ir", "4c", 0.0314, 0.25, 0.1964], ["Ir", "4c", 0.1763, 0.25, 0.0012], ["Ir", "4c", 0.3262, 0.25, 0.107], ["Si", "4c", 0.1436, 0.25, 0.3884], ["Si", "4c", 0.27, 0.25, 0.7175], ["Si", "4c", 0.4092, 0.25, 0.4226], ["Si", "4c", 0.4503, 0.25, 0.9738]], "relaxed_in": "r²SCAN", "starting_structure": "a calculated one from the Materials Project", "slab": {"atoms": 28, "thickness_A": 18.9, "surface_cell": {"a": 3.7, "b": 5.81, "gamma": 90.0}}}, "ground_state": {"method": "r²SCAN", "program": "dft", "energy_above_hull_meV_per_atom": 0, "magnetic_order": "none"}, "notes_on_the_results": {"notes": ["Another cut of this face gives 2.03 J/m², as the mean of its two sides."]}, "run_times": {"this_property": ["The learned potential PET-OMat, first guess at the structure, which DFT may not use (28 atoms): 11 s on 4 vCPUs (AMD EPYC).", "The learned potential PET-OMat, screening and relaxations of candidate slabs, 4 runs: from 73 s (at most 112 atoms, 1 face) to 4.9 min (at most 112 atoms, 12 faces) on 16 vCPUs (AMD EPYC), summing to 10 min.", "r²SCAN relaxation in a fixed cell, 5 runs (cell with vacuum): from 54 s (28 atoms, 70 k-points, 5 steps) to 2.1 min (56 atoms, 36 k-points, 6 steps) on 16 vCPUs (AMD EPYC), summing to 7.6 min.", "r²SCAN single point, 7 runs: from 41 s (28 atoms, 540 k-points) to 2.3 min (56 atoms, 64 k-points, cell with vacuum) on 16 vCPUs, summing to 9.0 min.", "r²SCAN single point, 2 runs (28 atoms): 1.9 min (504 k-points) and 5.4 min (600 k-points) on 4 vCPUs.", "Together these used 7.6 vCPU-hours.", "These runs were for 5 cuts of its faces together."]}}